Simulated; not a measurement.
{"formula": "Ba2ZrS4", "space_group": "I4/mmm", "property": "the gap in a hybrid that is tuned to an exact condition in this crystal", "method": {"name": "an optimally tuned hybrid, starting from the crystal as relaxed in r²SCAN+rVV10", "program": "Our DFT code; Quantum ESPRESSO 7.5 and the patched development version 8.0dev_s227 for the tuning; Wannier90 4.0.3", "run_in": "an optimally tuned hybrid with spin–orbit coupling", "in_general": "It is a PBE-based variant of Wing et al.'s hybrid (arXiv:2012.03278). Exact exchange has a share 1/ε∞ at long range. At short range it is tuned until removing an electron from a valence Wannier function costs its level's depth. Elements beyond Ni bring spin–orbit coupling. On 16 simple solids' measured cells, ours missed measured gaps by 0.13 eV on average, 0.4 at worst, allowing for omitted zero-point motion. Quantum ESPRESSO gives the energies, Wannier90 the function, pydefect the images' term and our DFT code the bands. Our own scripts find the share and the function's level and spread, and take spin–orbit coupling and off-mesh edges from a simpler hybrid.", "caveats": ["With r²SCAN's permittivity in place of a hybrid's, this version's gaps lay 0.1 eV under the published method's on average in 16 solids, and 0.3 eV under at most."]}, "notes": ["The crystal as relaxed in r²SCAN+rVV10 was calculated, with no atom moved, in a hybrid based on PBE whose share of exact exchange changes smoothly with the distance between electrons, from one value to another, and is half-way at 1.3 Å. That distance, set by a range parameter of 0.2 per bohr, is held fixed. Quantum ESPRESSO and Wannier90 tuned the share, and our DFT code gave the bands.", "The share at short range was tuned on a Wannier function of the topmost isolated valence bands (12 per formula unit), the one whose mean level was highest in a first trial. Its centre is at S, and its spread is 2.70 Å²."], "structure": {"cell": {"a": 4.959, "c": 15.761}, "sites": [["Ba", "4e", 0, 0, 0.3582], ["Zr", "2a", 0, 0, 0], ["S", "4c", 0, 0.5, 0], ["S", "4e", 0, 0, 0.1636]], "relaxed_in": "r²SCAN+rVV10", "starting_structure": "a calculated one from the Materials Project"}, "values": {"band_gap_by_the_optimally_tuned_hybrid_in_eV": 1.75, "excess_of_the_least_direct_gap_over_the_band_gap_by_the_optimally_tuned_hybrid_in_eV": 0.12, "tuned_share_of_exact_exchange_at_short_range_in_%": 29.3, "spread_of_the_Wannier_function_that_it's_tuned_on_in_Å²": 2.7}, "notes_on_the_results": {"notes": ["At long range the share is 15.6%, the inverse of the electronic permittivity, which by perturbation theory in r²SCAN is 6.43, the mean of the principal values 5.97, 6.65 and 6.65.", "In exact theory, taking an electron out of the highest filled level costs just that level's depth. A solid's bands are too spread out to show whether a hybrid obeys this, so it is asked of the function. In a cell of 35 atoms, with 0.33 eV added for the hole's periodic images, taking the electron out cost 0.06 eV more than the depth at a share of 26%, and 0.01 eV less than the depth at a share of 30%. A straight line through those gives the tuned share, 29.3%. An error of a tenth in the images' term would move that by 1.8 points.", "Band gap in the tuned hybrid, with spin–orbit coupling: 1.75 eV, indirect, from the zone-boundary point k = (0.5, 0.5, 0) to Γ. The least direct gap is 1.87 eV, at Γ. Without the coupling the band gap is the same. Here k is in the reciprocal axes of the conventional cell."]}, "run_times": {"this_calculation": ["Our DFT code, r²SCAN DFPT permittivity and Born charges with their ground state (7 atoms, 147 k-points, 1,176-point k-mesh for the density and further k-points of its own for the field's response): 36 s on 16 vCPUs (AMD EPYC).", "pydefect, image-charge correction: 3 s on 4 vCPUs (Intel Xeon).", "Our DFT code, PBE-based global hybrid single point (7 atoms, 72 k-points): 19 s on 16 vCPUs (Intel Xeon).", "Our DFT code, PBE-based global hybrid single point with band energies (7 atoms, 72 k-points, bands at 2 k-points): 34 s on 16 vCPUs (Intel Xeon).", "Our DFT code, range-separated hybrid single point (7 atoms, 72 k-points): 21 s on 16 vCPUs (Intel Xeon).", "Our DFT code, r²SCAN+SOC single point with band energies (7 atoms, 75 k-points, with a search for the band edges over many further k-points): 5 s on 16 vCPUs (AMD EPYC).", "Our DFT code, PBE-based global hybrid+SOC single point (7 atoms, 72 k-points): 2.4 min on 16 vCPUs (Intel Xeon)."]}}